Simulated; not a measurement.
{"formula": "AuAlO2", "space_group": "P6_3/mmc", "property": "Bader charges", "method": {"name": "r²SCAN, with Bader's analysis of the density", "program": "our DFT code", "known_error": "In our tests on over 100 crystals, our DFT code's and VASP's mean charges of an element differed by 0.01 e in the median, and by about 0.3 e at most, in perchlorates, where our DFT code's match a calculation with all the electrons."}, "notes": ["A Bader charge is not an oxidation state: in a salt it's usually smaller, and in an alloy it also counts how the atoms share the space.", "Our own script averages the atoms' charges, and gives any maximum of the density on a bond between two like atoms of a non-metal or metalloid to those atoms.", "The values leave out spin–orbit coupling."], "caution": "The crystal's structure or ground state is in some doubt; see the notes after the results.", "values": {"mean_charges_e": {"Au": 0.44, "Al": 2.58, "O": -1.51}, "mean_basin_volumes_Å3": {"Au": 17.7, "Al": 3.3, "O": 11.8}}, "structure": {"cell": {"a": 2.9, "c": 12.225}, "sites": [["Au", "2c", "1/3", "2/3", 0.25], ["Al", "2a", 0, 0, 0], ["O", "4f", "1/3", "2/3", 0.0771]], "relaxed_in": "r²SCAN", "starting_structure": "a calculated one from the Materials Project"}, "ground_state": {"method": "r²SCAN", "program": "our DFT code", "energy_above_hull_meV_per_atom": 15, "magnetic_order": "none"}, "notes_on_the_results": {"notes": ["The remaining notes are on the crystal's structure and ground state.", "In our tests on compounds of Rh, Ir, Pd, Pt or Au with oxygen or a halogen, so narrow a gap in r²SCAN was typically 45 to 65% narrower than HSE06's, which may itself be too wide."]}, "run_times": {"this_property": ["Our DFT code, r²SCAN single point with Bader charges (8 atoms, 507 k-points): 6 s on 4 vCPUs (AMD EPYC)."]}}